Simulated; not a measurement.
{"formula": "Cs3Sc2As3", "space_group": "P2_1/m", "property": "relaxed structure and formation energy", "method": {"name": "r²SCAN+rVV10", "program": "dft"}, "notes": ["A learned potential took the relaxation's first steps, and DFT finished it. No distortion of lower symmetry was looked for, except any that an order of spins or orbitals brings, so the crystal may be unstable against one.", "The hull is built from a list of measured and predicted phases of these elements, in the same method. Most of those were relaxed by a learned potential and then loosely by DFT, which in a few left the potential's cell as it was.", "In our tests the cohesive energies of 22 transition metals missed by 0.4 eV per atom on average, and a compound carries its elements' errors in proportion.", "A label such as Cs1 counts that element's sites, in the structure's order.", "Our list of phases has no other structure of this formula, so none was compared."], "caution": "Some of these results are doubtful; see the notes after them.", "structure": {"cell": {"a": 8.021, "b": 6.641, "c": 11.493, "beta": 110.23}, "sites": [["Cs", "2e", 0.0172, 0.25, 0.1412], ["Cs", "2e", 0.348, 0.25, 0.9433], ["Cs", "2e", 0.9613, 0.25, 0.5902], ["Sc", "4f", 0.4854, 0.5011, 0.3427], ["As", "2e", 0.3405, 0.25, 0.468], ["As", "2e", 0.665, 0.25, 0.259], ["As", "2e", 0.7235, 0.25, 0.8192]], "relaxed_in": "r²SCAN+rVV10", "before_relaxation": {"source": "a guess, made by putting other elements into another crystal's structure, and relaxing or resizing it with learned potentials", "space_group": "P2_1/m", "cell": {"a": 8.116, "b": 6.69, "c": 11.534, "beta": 110}, "sites": [["Cs", "2e", 0.014, 0.25, 0.1431], ["Cs", "2e", 0.3506, 0.25, 0.9393], ["Cs", "2e", 0.9583, 0.25, 0.5838], ["Sc", "4f", 0.4798, 0.5017, 0.3427], ["As", "2e", 0.341, 0.25, 0.4707], ["As", "2e", 0.6549, 0.25, 0.2566], ["As", "2e", 0.7335, 0.25, 0.8159]]}}, "values": {"formation_energy_eV_per_atom": -1.041, "energy_above_hull_meV_per_atom": 17, "cohesive_energy_eV_per_atom": 3.53, "band_gap_eV": 0.7, "gap_is_direct": false, "least_direct_gap_eV": 0.72, "density_g_per_cm3": 4.12, "volume_Å3_per_atom": 35.91, "magnetic_order": "none", "dimensions_of_bonding": 3, "is_polar": false, "nearest_neighbours_Å": {"Sc–As": 2.6, "Cs–As": 3.53}, "neighbours": {"Cs1": "5 As at 3.53 to 3.86 Å [distorted CsAs₅ trigonal bipyramid]", "Cs2": "6 As at 3.64 to 4.46 Å, 6 Cs at 4.05 to 4.31 Å and 2 Sc at 4.28 Å [1 more As at 4.71 Å]", "Cs3": "7 As at 3.73 to 4.41 Å, 3 Cs (2 at 4.07 and 1 at 4.17 Å) and 4 Sc (2 at 4.24 and 2 at 4.25 Å) [1 more As at 4.68 Å]", "Sc": "4 As (1 at 2.60, 1 at 2.62 and 2 at 2.71 Å) and 3 Sc (1 at 3.31, 1 at 3.34 and 1 at 3.54 Å) [ScAs₄ tetrahedron, angles 98 to 119°]", "As1": "4 Sc at 2.71 Å and 4 Cs (1 at 3.75, 1 at 3.77 and 2 at 4.03 Å)", "As2": "2 Sc at 2.60 Å (80° apart) and 7 Cs at 3.53 to 4.41 Å", "As3": "2 Sc at 2.62 Å (78° apart) and 7 Cs (5 at 3.64 to 3.86 and 2 at 4.46 Å)"}, "lowest_mixture_of_other_formulas": [{"formula": "Cs3ScAs2", "space_group": "Ibam", "share_of_atoms": 0.75, "formation_energy_eV_per_atom": -0.873, "structure_is_from": "our own calculations"}, {"formula": "ScAs", "space_group": "Fm-3m", "share_of_atoms": 0.25, "formation_energy_eV_per_atom": -1.612, "structure_is_from": "the Materials Project"}], "energy_above_that_mixture_meV_per_atom": 17}, "notes_on_the_results": {"notes": ["Through its 4 As, Sc shares edges with 3 Sc, and corners with 2 Sc (Sc–As–Sc 127°). That count leaves out Cs.", "The formation energy is relative to bcc Cs, hcp Sc (ferromagnetic in r²SCAN+rVV10, unlike the real metal; the moments lower that metal by about 40 meV per Sc atom) and grey As.", "No moments survive from a start with parallel spins.", "The band gap is indirect, from the zone-boundary point k = (0.5, 0, −0.5) to the zone-boundary point k = (0.5, 0, 0). At their nearest, the two edges' k-points lie 0.29 Å⁻¹ apart. The least direct gap lies at the zone-boundary point k = (0.5, 0, −0.5). Here k is in the reciprocal axes of the conventional cell.", "At its size, the gap in r²SCAN+rVV10 is typically 20 to 40% too narrow, by our tests, and can be under half the real one."], "on_the_method": {"known_error": "On compounds with a large volume per atom in our tests, it missed measured formation enthalpies by 0.06 eV per atom and volumes by 1.7% on average. Its competing phases and elements may have used any of our builds. Put on one zero, their energies agreed within 0.13 meV per atom in nine of ten, but about one magnetic run in fifty ended in another state."}}, "run_times": {"relaxation_and_ground_state": ["The learned potential PET-MAD, first guess at the structure, which DFT may not use (16 atoms): 14 s on 4 vCPUs (Intel Xeon).", "r²SCAN+rVV10 single point, 2 runs (16 atoms): 7 s (18 k-points, spin-polarised) and 7 s (96 k-points) on 16 vCPUs.", "r²SCAN+rVV10 relaxation, 2 runs (16 atoms): 11 s (72 k-points, 2 steps) and 27 s (36 k-points, 6 steps) on 16 vCPUs (Intel Xeon).", "r²SCAN+rVV10 single point with band energies, 3 runs (16 atoms, 36 k-points): from 4 s (bands at 11 k-points) to 11 s (bands at 88 k-points) on 16 vCPUs, summing to 24 s.", "Together these used 21 vCPU-minutes."]}}